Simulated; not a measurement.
{"fragment": "ZrCl", "formula": "ZrCl", "face": "ZrSi₂(021)", "about": "Part of a network of reactions for the thermal atomic layer deposition of ZrSi2 on itself. The slab was cut from the crystal at rev-vdW-DF2's lattice (a = 3.698, b = 14.789, c = 3.674 Å), and is 8.9 Å thick, with its lowest 56% of atoms held and Si outermost. In rev-vdW-DF2 it had the lowest surface energy, by only 2.8%, of 36 endings of 9 low-index faces that aren't polar, each in its smallest cell, at chemical potentials midway between those of the film's equilibria with its two neighbouring solids. In rev-vdW-DF2's tests of this slab with Cl, CO and an adatom, a finer k-mesh than the energies' moved an energy of adsorption by up to 0.02 eV (1.3%), a wider cell (where the site was the same) by 0.03 eV (2.3%), and more held layers by 0.10 eV (7.1%), where the percentages are of those energies' mean size. By rev-vdW-DF2's static energies this ending would take up more Si even at the film's Si-poor limit, so a lone fragment here binds to a face that would probably be partly covered.", "method": "Plane-wave PAW DFT. rev-vdW-DF2 made the structures and vibrations, from starts that learned potentials proposed, and r²SCAN+rVV10, optB88-vdW and RPBE are single points on those structures. optB88-vdW is close kin to rev-vdW-DF2, so their agreement shows little, and RPBE has no dispersion, so it binds large fragments too weakly. A star marks what is adsorbed. Each fragment is alone in its cell on a clean face, where a film that grows is crowded and rough. Energies are electronic, with no zero-point energy unless they say so. The slab is Zr18Si36, with its lowest 30 atoms held, in a cell of 0.92 nm² by 25 Å, with a dipole correction. Its k-mesh is 2×2 shifted for structures and 3×3 for energies, which are extrapolated from a Gaussian smearing of 0.2 eV. Each energy had a search for lower electronic states. rev-vdW-DF2's also tested for a magnet, and the other methods have spin only where it found one. Free molecules and solids were relaxed in rev-vdW-DF2 too, in cells and meshes of their own, and each method has one cutoff for them and the slab. Atoms count as bonded within 1.22 times the sum of their covalent radii plus 0.1 Å, and hollows of different stacking aren't told apart. Wavenumbers are with the slab held still, so by the reduced mass the stretch of a bond to one of its atoms is too low, by up to about half where that atom is much the lighter.", "search": "The learned potential PET-MAD relaxed 40 starts, which were made by docking it at random sites. It then tried 16 changes to the lowest. Another learned potential relaxed 48 more starts. DFT relaxed 2 of the proposed structures.", "known_errors": ["Against 9 binding energies of H, O and small molecules on Ru, Rh and Ir, derived from measurements, the mean absolute error was 0.33 eV (29% of the mean size) in rev-vdW-DF2, 0.49 (43%) in r²SCAN+rVV10, 0.33 (29%) in optB88-vdW and 0.29 (25%) in RPBE. In rev-vdW-DF2, all of them were too strong. RPBE's error is mostly that of NH₃ and two alkanes, which it binds too weakly or not at all. In rev-vdW-DF2, 7 differences between them of over 0.2 eV (0.61 on average) were 25% off, and 100% had the right sign. So rev-vdW-DF2 missed our pass mark (0.2 eV and 25%, with differences under 50% off and 85% right in sign). Trends between faces are barely tested. No measured case had a halogen, a precursor or a large ligand, or was on Mo or a compound.", "In all 26 whole reactions that were checked against tabulated enthalpies (of metal halides, carbonyls and RuO₄), all four methods put the way from the gaseous precursor to the film too far uphill, by a mean 1.6 to 1.9 eV a molecule (47% to 57% of the mean size). Their spread doesn't show this error, and how it's shared among the steps is unknown.", "A random 75 early fragments were searched again, about three times as hard and from another seed. In rev-vdW-DF2 that found a state over 0.1 eV lower (3% of a mean formation energy) in 6 of them, by at most 0.8 eV. The larger ones among them had had about 50 to 65 starts on PET-MAD, where later ones have 112."], "formation_energy_eV": {"reaction": "Zr(solid) + HCl(g) → ZrCl* + 0.5 H2(g)", "rev-vdW-DF2": -2.74, "r²SCAN+rVV10": -2.97, "optB88-vdW": -2.78, "RPBE": -2.56, "range": "0.41 eV, 15% of their mean size (0.23 eV without RPBE)", "signs": "agree"}, "in_rev-vdW-DF2": {"bonded": "Zr to 4 Si and 2 Zr", "bonds_to_the_slab_Å": {"Zr1–Si(s)": [2.64, 2.64, 2.86, 3.15], "Zr1–Zr(s)": [3.12, 3.12]}, "own_bonds_Å": {"Zr1–Cl2": 2.36}, "bader_charge_e": 0.79, "bader_charges_e": {"Zr1": 1.41, "Cl2": -0.62}, "work_function_eV": {"clean": 4.95, "with_it": 5.33}, "d_band_centre_of_the_bonded_atoms_when_clean_eV": 1.31, "largest_move_of_a_slab_atom_Å": 0.16, "wavenumbers_cm-1": "36 40 126 134 175 375", "poses_and_their_eV_above_it_on_the_structures_mesh": [["Zr to 4 Si and 2 Zr", 0.0], ["Zr to 4 Si and 1 Zr", 0.82]], "structure_Å": "Zr1 0.00 0.00 0.82; Cl2 -0.48 0.32 3.11; Si(s) 0.43 -0.29 -1.99; Zr(s) -0.10 2.41 -1.16; Zr(s) -2.27 -0.82 -1.16; Si(s) 0.03 -2.36 -0.38; Si(s) 2.19 0.86 -0.38; Si(s) -2.53 1.70 0.03"}, "run_times": ["a search for a fragment's poses with the learned potential PET-MAD (56 atoms): 149 s on 16 vCPUs (Intel Xeon).", "relaxations with a learned potential, and not DFT (56 atoms): 8 s on one shared H100.", "rev-vdW-DF2 relaxation of a slab, 3 runs (54 to 56 atoms): 18 to 127 s each on 16 vCPUs (AMD EPYC, Intel Xeon).", "rev-vdW-DF2 single point on a slab, with a search for lower electronic states, 3 runs (54 to 56 atoms): 11 to 272 s each on 16 vCPUs (AMD EPYC, Intel Xeon).", "r²SCAN+rVV10 single point on a slab, with a search for lower electronic states, 2 runs (54 to 56 atoms): 105 to 121 s each on 16 vCPUs (Intel Xeon).", "optB88-vdW single point on a slab, with a search for lower electronic states, 2 runs (54 to 56 atoms): 50 to 96 s each on 16 vCPUs (Intel Xeon).", "RPBE single point on a slab, with a search for lower electronic states, 2 runs (54 to 56 atoms): 16 to 22 s each on 16 vCPUs (AMD EPYC, Intel Xeon).", "rev-vdW-DF2 force constants of an adsorbate by finite differences in the DFT code (56 atoms): 143 s on 16 vCPUs (Intel Xeon)."]}